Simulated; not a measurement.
{"formula": "YZn4Ga2", "space_group": "Cmmm", "property": "Bader charges", "method": {"name": "r²SCAN, with Bader's analysis of the density", "program": "our DFT code", "known_error": "In our tests on over 100 crystals, our DFT code's and VASP's mean charges of an element differed by 0.01 e in the median, and by about 0.3 e at most, in perchlorates, where our DFT code's match a calculation with all the electrons."}, "notes": ["Sites are numbered by element in the order of the structure's list, and are given only where an element's atoms differ by 0.05 e or more.", "A Bader charge is not an oxidation state: in a salt it's usually smaller, and in an alloy it also counts how the atoms share the space.", "Our own script averages the atoms' charges, and gives any maximum of the density on a bond between two like atoms of a non-metal or metalloid to those atoms.", "Electrons between the atoms, as in an electride, count as an atom's unless the density has a maximum there."], "structure": {"cell": {"a": 4.058, "b": 14.503, "c": 4.017}, "sites": [["Y", "2a", 0, 0, 0], ["Zn", "4i", 0, 0.3093, 0], ["Zn", "4j", 0, 0.1861, 0.5], ["Ga", "4j", 0, 0.4161, 0.5]], "relaxed_in": "r²SCAN", "starting_structure": "a calculated one from the Alexandria database"}, "values": {"mean_charges_e": {"Y": 1.63, "Zn": -0.07, "Ga": -0.67}, "charges_of_unlike_sites_e": {"Zn1": -0.11, "Zn2": -0.04}, "mean_basin_volumes_Å3": {"Y": 16.6, "Zn": 15.5, "Ga": 19.8}}, "ground_state": {"method": "r²SCAN", "program": "our DFT code", "energy_above_hull_meV_per_atom": 46, "magnetic_order": "none"}, "run_times": {"this_property": ["Our DFT code, r²SCAN single point with Bader charges (7 atoms, 792 k-points): 29 s on 4 vCPUs (AMD EPYC)."]}}